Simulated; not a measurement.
{"formula": "Tb4Co2C3", "space_group": "P2/m", "property": "magnetic moments under pressure", "method": {"name": "r²SCAN, from cells of slightly less and more volume with the shape and atoms relaxed, at 0 K", "program": "our DFT code", "known_error": "In our tests of r²SCAN on three strongly magnetic metals, the net moment's fall with pressure was within 12% of the measured one in two of them, but three times too small in YFe₂, and in 29 crystals whose d ln m/d ln V was 1 or more, another meta-GGA found no magnetic order in half, and typically differed by a factor of two in the rest; none of those tests used our PAW files with 4f in the core."}, "notes": ["The remaining notes are on the crystal's structure and ground state.", "Tb is calculated as trivalent, with its 4f electrons held in the core, so their moment and levels are left out. Its PAW file is pslibrary's, regenerated with an added f projector that was set by agreement with VASP.", "r²SCAN can give a metal moments that are too large, or that the real one lacks, and can choose the wrong order."], "structure": {"cell": {"a": 7.131, "b": 3.619, "c": 12.961, "beta": 105.92}, "sites": [["Tb", "2m", 0.1112, 0, 0.2123], ["Tb", "2m", 0.2486, 0, 0.4979], ["Tb", "2m", 0.4036, 0, 0.775], ["Tb", "2n", 0.2394, 0.5, 0.0134], ["Co", "2n", 0.0744, 0.5, 0.6486], ["Co", "2n", 0.4215, 0.5, 0.3547], ["C", "1a", 0, 0, 0], ["C", "1h", 0.5, 0.5, 0.5], ["C", "2m", 0.0744, 0, 0.6464], ["C", "2n", 0.3483, 0.5, 0.2052]], "relaxed_in": "r²SCAN", "starting_structure": "a calculated one from the Open Quantum Materials Database"}, "values": {"log_moment_slope_with_log_volume": 1.18, "hydrostatic_bulk_modulus_GPa": 94.1}, "ground_state": {"method": "r²SCAN", "program": "our DFT code", "energy_above_hull_meV_per_atom": 0, "magnetic_order_without_4f_moments": "ferrimagnetic"}, "notes_on_the_results": {"notes": ["With 2% less and more volume (steps of 0.02 in ln V), and the shape and atoms relaxed, in the same magnetic order, the pressure changes by +1.96 and −1.80 GPa, which is a bulk modulus of 94.1 GPa. Each 1% of volume changes a by 0.32%, b by 0.24% and c by 0.47%, and the angles too.", "The integral of the spin density's size, which is 0.43 μB per atom, changes by −2.49% when squeezed and by +2.25% when stretched, so d ln m/d ln V is 1.18. The net moment changes by −0.003 and +0.002 μB per formula unit."]}, "run_times": {"this_property": ["Our DFT code, r²SCAN relaxation in a fixed cell, 7 runs (36 atoms, 144 k-points, spin-polarised): from 3.9 min to 11 min (both of those: 3 steps) on 16 vCPUs, summing to 50 min."]}}